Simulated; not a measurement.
{"series": "W through sheets with no defect", "what_changes": "the sheet", "about": "These values are gathered from the members' own records, and the series may have further members that aren't given here. A pair of members is compared in the methods that have both. The methods disagree on it if two put it in opposite orders, each by more than any stated margin, and it's otherwise too close to tell if one is within that margin. Signs are counted likewise. A percentage is null where the mean size is within the margin. Agreement between methods doesn't show that they're right.", "quantities": [{"quantity": "the barrier for one neutral atom to pass through, from where it lands on the upper face (0 where it falls into the opening; a low one can hide a deep trap, as it leaves out the energy to get away), in eV", "methods_and_checks": ["Plane-wave PAW DFT in our DFT code, on a neutral, free-standing sheet. r²SCAN+rVV10 (in TaS₂ and NbS₂, rev-vdW-DF2) relaxed the minima and paths, which the learned potential PET-MAD-S 1.6 proposed, and the other functionals are single points at its structures. The barriers are unchecked, as we found no measured one for a metal's passage through a known opening. Against related measurements, mostly on supported sheets or bulk crystals, r²SCAN+rVV10 missed two of our marks. Taking a top under the free atom's energy plus 0.3 eV as passable, it gave 4 of 5 reported outcomes (3 of them inferred with DFT's help), but not the only one that was blocked, Au at bilayer silica. For K on graphene it gave a binding 46% (0.46 eV) stronger, and a height just over 7% lower, than those on graphite, against marks of 25% and 7%. It met our marks on 6 bond lengths in graphene's holes (1.2% off on average; 4 are EXAFS fits of N-doped carbon powders) and on adatoms' sites and magnetism (5 of 6 right, but not Co's site). The search can miss a lower path or minimum. A second one, with other random starts and twice the effort, moved 5 of 58 random cases' barriers by over 0.1 eV: one down by 0.4 eV (53%), and four up by 8 to 14%. Another learned potential led DFT to a barrier over 0.1 eV lower in 2 of 27 (by 4 to 5%), and to such a deeper minimum in 1 of 28 (by 7% of its binding). Cells about twice as large moved 10 barriers by 0.05 eV on average (1.5% of their mean, but 45% of the smallest), and their binding energies by up to 7%, though the cases that depend most on the k-mesh weren't among them. In 4 cases VASP, on the same structures, differed by up to 0.02 eV in the barrier (at most 8%) and up to 0.13 eV in the binding energy (29% of that one)."]}, {"quantity": "the atom's binding energy in the deepest minimum that was found at the opening with the sheet's atoms in their places, from the free atom (positive where it binds), in eV", "methods_and_checks": ["Plane-wave PAW DFT in our DFT code, on a neutral, free-standing sheet. r²SCAN+rVV10 (in TaS₂ and NbS₂, rev-vdW-DF2) relaxed the minima and paths, which the learned potential PET-MAD-S 1.6 proposed, and the other functionals are single points at its structures. The barriers are unchecked, as we found no measured one for a metal's passage through a known opening. Against related measurements, mostly on supported sheets or bulk crystals, r²SCAN+rVV10 missed two of our marks. Taking a top under the free atom's energy plus 0.3 eV as passable, it gave 4 of 5 reported outcomes (3 of them inferred with DFT's help), but not the only one that was blocked, Au at bilayer silica. For K on graphene it gave a binding 46% (0.46 eV) stronger, and a height just over 7% lower, than those on graphite, against marks of 25% and 7%. It met our marks on 6 bond lengths in graphene's holes (1.2% off on average; 4 are EXAFS fits of N-doped carbon powders) and on adatoms' sites and magnetism (5 of 6 right, but not Co's site). The search can miss a lower path or minimum. A second one, with other random starts and twice the effort, moved 5 of 58 random cases' barriers by over 0.1 eV: one down by 0.4 eV (53%), and four up by 8 to 14%. Another learned potential led DFT to a barrier over 0.1 eV lower in 2 of 27 (by 4 to 5%), and to such a deeper minimum in 1 of 28 (by 7% of its binding). Cells about twice as large moved 10 barriers by 0.05 eV on average (1.5% of their mean, but 45% of the smallest), and their binding energies by up to 7%, though the cases that depend most on the k-mesh weren't among them. In 4 cases VASP, on the same structures, differed by up to 0.02 eV in the barrier (at most 8%) and up to 0.13 eV in the binding energy (29% of that one)."], "members": [{"member": "graphene", "r²SCAN+rVV10": 0.59, "HSE06+rVV10": 0.55, "rev-vdW-DF2": 0.68, "RPBE": 0.05}, {"member": "hexagonal bilayer SiO₂", "note": "In its deepest minimum the guest has opened a bond of the sheet, and pushed one O 1.9 Å from its site. That minimum still counts, as each atom keeps at least half of its bonds. The top is a crossing of two electronic states, and not a smooth saddle. Other functionals would put that crossing elsewhere, so their single points there are probably too low. 1 of the proposed minima didn't relax in DFT, and could be lower.", "r²SCAN+rVV10": 0.77, "HSE06+rVV10": 0.71, "rev-vdW-DF2": 1.51, "RPBE": 0.67}, {"member": "monolayer 1H-MoSe₂", "note": "In r²SCAN+rVV10 a minimum with an atom of the sheet out of its place lies 1.35 eV deeper. The top is a crossing of two electronic states, and not a smooth saddle. Other functionals would put that crossing elsewhere, so their single points there are probably too low.", "r²SCAN+rVV10": 3.0, "HSE06+rVV10": 3.05, "rev-vdW-DF2": 3.5, "RPBE": 2.36}, {"member": "monolayer 1H-MoS₂", "note": "In r²SCAN+rVV10 a minimum with an atom of the sheet out of its place lies 0.89 eV deeper.", "r²SCAN+rVV10": 3.47, "HSE06+rVV10": 3.54, "rev-vdW-DF2": 3.98, "RPBE": 2.83}, {"member": "monolayer 1H-MoTe₂", "note": "In its deepest minimum the guest has opened a bond of the sheet, and pushed one Mo 1.7 Å from its site. That minimum still counts, as each atom keeps at least half of its bonds.", "r²SCAN+rVV10": 5.65, "HSE06+rVV10": 6.36, "rev-vdW-DF2": 6.06, "RPBE": 4.78}, {"member": "monolayer 1H-NbS₂", "rev-vdW-DF2": 7.39, "r²SCAN+rVV10": 6.37, "RPBE": 6.27}, {"member": "monolayer 1H-TaS₂", "rev-vdW-DF2": 6.85, "r²SCAN+rVV10": 5.89, "RPBE": 5.68}, {"member": "monolayer 1H-WSe₂", "note": "In r²SCAN+rVV10 a minimum with an atom of the sheet out of its place lies 1.44 eV deeper. In its deepest minimum the guest has opened a bond of the sheet, and pushed one W 1.5 Å from its site. That minimum still counts, as each atom keeps at least half of its bonds.", "r²SCAN+rVV10": 2.71, "HSE06+rVV10": 3.17, "rev-vdW-DF2": 3.07, "RPBE": 1.65}, {"member": "monolayer 1H-WS₂", "note": "In r²SCAN+rVV10 a minimum with an atom of the sheet out of its place lies 1.45 eV deeper.", "r²SCAN+rVV10": 2.54, "HSE06+rVV10": 2.51, "rev-vdW-DF2": 3.14, "RPBE": 1.94}, {"member": "monolayer 1T-HfSe₂", "note": "The finer k-mesh moved r²SCAN+rVV10's binding energy from 4.56 to 4.02 eV, so it probably depends on the cell's size too.", "r²SCAN+rVV10": 4.02, "HSE06+rVV10": 4.05, "rev-vdW-DF2": 4.92, "RPBE": 3.84}, {"member": "monolayer 1T-HfS₂", "note": "The finer k-mesh moved r²SCAN+rVV10's binding energy from 4.74 to 4.32 eV, so it probably depends on the cell's size too.", "r²SCAN+rVV10": 4.32, "HSE06+rVV10": 4.31, "rev-vdW-DF2": 5.17, "RPBE": 4.07}, {"member": "monolayer 1T-PtSe₂", "note": "In its deepest minimum the guest has taken the site of one Pt, which it has pushed 2.0 Å away. That minimum still counts, as that atom keeps at least half of its bonds. The finer k-mesh moved r²SCAN+rVV10's binding energy from 5.79 to 5.49 eV, so it probably depends on the cell's size too.", "r²SCAN+rVV10": 5.49, "HSE06+rVV10": 5.36, "rev-vdW-DF2": 6.01, "RPBE": 5.04}, {"member": "monolayer 1T-PtS₂", "note": "In its deepest minimum the guest has taken the site of one Pt, which it has pushed 1.9 Å away. That minimum still counts, as that atom keeps at least half of its bonds. The finer k-mesh moved r²SCAN+rVV10's binding energy from 6.27 to 5.98 eV, so it probably depends on the cell's size too.", "r²SCAN+rVV10": 5.98, "HSE06+rVV10": 5.76, "rev-vdW-DF2": 6.49, "RPBE": 5.47}, {"member": "monolayer 1T-SnS₂", "note": "The finer k-mesh moved r²SCAN+rVV10's binding energy from 5.71 to 5.37 eV, so it probably depends on the cell's size too. The finer k-mesh moved r²SCAN+rVV10's barrier from 1.04 to 0.88 eV, so it probably depends on the cell's size too.", "r²SCAN+rVV10": 5.37, "HSE06+rVV10": 5.5, "rev-vdW-DF2": 6.3, "RPBE": 4.98}, {"member": "monolayer 1T-TiS₂", "note": "In r²SCAN+rVV10 a minimum with an atom of the sheet out of its place lies 0.22 eV deeper.", "HSE06+rVV10": 5.28, "rev-vdW-DF2": 6.13, "RPBE": 5.06}, {"member": "monolayer GaSe", "note": "The top is a crossing of two electronic states, and not a smooth saddle. Other functionals would put that crossing elsewhere, so their single points there are probably too low.", "r²SCAN+rVV10": 4.21, "HSE06+rVV10": 4.35, "rev-vdW-DF2": 4.67, "RPBE": 3.75}, {"member": "monolayer InSe", "r²SCAN+rVV10": 3.6, "HSE06+rVV10": 3.74, "rev-vdW-DF2": 4.03, "RPBE": 3.1}, {"member": "monolayer h-BN", "r²SCAN+rVV10": 0.34, "HSE06+rVV10": 0.32, "rev-vdW-DF2": 0.35, "RPBE": -0.12}]}]}